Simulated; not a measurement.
{"material": "amorphous SiO₂/largely crystalline HfO₂ with an oxide layer of Rb", "family": "dipole layers between amorphous silica and largely crystalline hafnia", "design": {"dopant": "Rb", "codopant": null, "share": 50}, "added_cations_1e14_per_cm2": {"Rb": 7.26}, "method": "Learned potentials made this structure. NEP89 quenched the two films, and PET-MAD relaxed them, and then, with every mass set to 25 u, melted the middle of the stack at 5000 K, held it at 3200 K for 4.5 ps, cooled it to 1400 K in 9 ps and then to 100 K, and relaxed it. r²SCAN at 500 eV (PAW, Γ point, dipole correction) then relaxed it for up to 12 steps, towards 0.12 eV/Å. Atoms tagged 0 stayed where the potentials put them, and those tagged 2 moved as one body. The undoped stacks' and crystalline oxides' values were calculated beforehand in the DFT code, with the same PAW files. A threshold shift is the vacuum step of a blank, which is the same stack with a layer of HfO₂, less this stack's.", "check_against_measurements": "This method missed its check: for six elements, differences between mean shifts were 0.32 V off, where 0.25 was allowed and predicting no change gives 0.44. That supports a large change's direction, and not its size. The other quantities are unchecked. No measured shift was compared for Rb.", "limits": "There is no silicon channel, gate metal or fixed charge, and the layer was put at the interface by hand. The potentials have no explicit long-range electrostatics. PET-MAD's energies favour large dipoles more than r²SCAN's do, so it probably exaggerates differences between layers. The slab's free faces can set its gap. The melt's height is fixed by an assumed volume for each oxide, which the added thickness mostly repeats.", "note": "This is one small glass. Its step scatters from glass to glass by 0.6 to 1.2 V, depending on the layer, so only the mean of many is a prediction. A state's shares are as the DFT code divides it among the atoms, and another division would give other shares.", "zero_of_the_shifts": "The blank only adds HfO₂ to HfO₂, which should shift nothing, yet its vacuum step lies 0.26 ± 0.05 V from that of the stack with no layer, for an unknown cause. So the zero of these shifts is unsure by about that much, and those from the blank were mostly more negative than the measured ones.", "threshold_shift_of_all_cells_V": {"mean": -2.166, "standard_error": 0.126, "cells": 112, "mean_from_the_stack_with_no_layer": -1.906}, "r2SCAN": {"vacuum_step_hafnia_less_silica_eV": 1.334, "slab_gap_eV": 2.795, "highest_filled_state_shares": {"O": 0.96, "Si": 0.0, "Hf": 0.04, "Rb": 0.0}, "lowest_empty_state_shares": {"O": 0.66, "Si": 0.28, "Hf": 0.0, "Rb": 0.06}, "threshold_shift_V": -2.756, "largest_force_left_eV_per_angstrom": 0.094, "dopants": {"Rb": {"effective_coordination_number": 5.72, "oxygen_bond_angstrom": 2.918, "share_of_its_oxygens_on_Si": 0.49, "share_of_its_oxygens_on_Hf": 0.59}}, "Si_O_Si_bridges": 45, "oxygens_on_one_Si": 6, "O_O_bonds": 0}, "structure_from_the_learned_potentials": {"cell_angstrom": [10.5, 10.5, 29.0], "elements": "O O Si O O O O O O Si Si O Si Si Si O O O Si O O O Si O O O Si Si O O Si O O O Si O Si O O Si O O O O O Si O Si O Si Si O O Si Si Si O O O O O Si O O O O Si Si O O O O Hf Hf O Hf O O Hf O Hf O O Hf Hf O Hf O Hf O O O O O O Hf O O O O O Hf O Hf O O Hf Hf O O Hf O O O O O O O O O Hf O O O O Hf O O Hf Hf Hf O O Hf O Hf Hf O O O O O Hf O Rb Rb Rb O O O Rb Rb Rb O Rb Rb", "tags": "100001000111110101000100000111101001000111011101100111001001000100101010111212121111222121222211111122111121212122212122121122121111222222221122111111111111", "positions_angstrom": [[5.163, 4.039, 10.027], [2.27, 1.735, 8.26], [4.449, 5.534, 6.062], [8.019, 7.15, 5.07], [8.524, 3.012, 6.294], [1.139, 4.941, 10.25], [5.318, 6.712, 5.322], [0.569, 9.319, 8.51], [6.514, 10.289, 7.56], [3.014, 0.805, 9.397], [2.075, 8.082, 11.771], [5.158, 2.637, 12.301], [1.392, 3.056, 11.947], [2.203, 0.369, 12.289], [6.81, 8.898, 8.377], [8.763, 3.676, 12.98], [5.598, 1.404, 5.697], [8.317, 9.071, 9.044], [6.651, 0.181, 5.962], [6.735, 7.722, 7.268], [9.37, 0.597, 7.713], [3.598, 0.437, 13.039], [8.494, 4.187, 7.407], [1.124, 5.967, 8.185], [9.398, 8.479, 6.761], [2.342, 7.92, 7.039], [1.857, 1.486, 6.672], [10.236, 4.119, 9.921], [4.371, 1.489, 9.971], [2.138, 6.828, 12.77], [8.877, 5.097, 12.353], [7.057, 4.287, 8.107], [5.378, 6.758, 11.555], [2.818, 5.676, 5.968], [5.484, 4.293, 8.452], [1.361, 4.235, 13.029], [4.62, 2.615, 6.195], [8.17, 0.663, 5.525], [8.886, 5.684, 6.991], [4.574, 7.58, 10.447], [3.549, 8.566, 11.266], [5.679, 8.422, 9.503], [1.88, 10.378, 6.44], [3.439, 6.563, 9.699], [1.304, 1.644, 12.8], [1.818, 6.282, 9.649], [4.791, 5.529, 7.658], [1.12, 5.766, 13.591], [5.482, 6.121, 14.221], [1.972, 9.331, 7.674], [1.638, 6.504, 6.719], [9.07, 4.976, 10.667], [1.441, 9.397, 12.53], [6.241, 6.89, 12.992], [9.27, 1.555, 6.39], [6.573, 7.714, 5.648], [1.205, 7.57, 10.47], [0.367, 1.914, 6.113], [4.869, 4.063, 5.462], [2.825, 3.167, 11.183], [4.868, 2.918, 7.796], [9.285, 6.987, 6.108], [3.149, 9.836, 8.666], [7.593, 6.05, 12.559], [9.59, 3.572, 8.435], [6.321, 9.27, 5.175], [4.389, 2.856, 10.924], [9.541, 9.507, 8.017], [2.08, 0.511, 10.672], [3.066, 2.214, 5.875], [0.154, 2.838, 10.847], [0.346, 6.641, 5.717], [4.585, 4.448, 19.467], [8.426, 0.4, 19.275], [9.786, 6.02, 20.392], [3.06, 0.679, 22.393], [6.639, 0.611, 20.368], [8.309, 9.771, 21.914], [4.932, 0.713, 19.389], [6.558, 7.366, 23.928], [1.465, 2.494, 20.063], [9.147, 9.001, 19.107], [8.409, 5.963, 18.368], [6.731, 2.404, 17.063], [10.059, 5.926, 22.404], [3.055, 4.552, 23.878], [8.313, 3.262, 23.501], [2.936, 3.751, 20.123], [4.811, 8.514, 23.498], [10.101, 6.068, 12.956], [1.311, 7.043, 22.112], [4.808, 1.797, 22.107], [4.81, 7.045, 22.11], [3.057, 9.803, 23.861], [6.516, 8.062, 19.593], [8.35, 7.402, 19.762], [1.621, 1.969, 18.129], [3.817, 3.728, 14.954], [10.427, 3.67, 19.225], [6.193, 4.379, 16.789], [10.058, 7.365, 23.927], [3.06, 5.926, 22.404], [8.485, 2.888, 16.307], [10.0, 2.498, 17.554], [3.039, 1.016, 20.28], [10.13, 1.057, 20.251], [6.558, 5.929, 22.401], [2.528, 2.928, 16.533], [10.063, 2.112, 23.921], [3.201, 1.307, 15.651], [8.31, 8.516, 23.499], [9.486, 0.619, 17.553], [8.314, 4.521, 21.921], [1.314, 1.796, 22.102], [1.305, 9.768, 21.914], [6.074, 1.642, 15.264], [6.562, 9.808, 23.87], [4.121, 9.561, 18.57], [4.815, 9.769, 21.915], [10.064, 4.555, 23.879], [4.804, 7.748, 18.788], [3.059, 2.109, 23.928], [6.552, 5.207, 20.158], [3.522, 4.51, 17.5], [4.805, 4.519, 21.922], [4.809, 3.262, 23.503], [0.67, 3.248, 16.079], [6.56, 4.555, 23.872], [4.474, 1.957, 14.21], [4.76, 5.301, 15.941], [8.478, 4.459, 19.735], [3.76, 6.337, 19.686], [8.308, 7.045, 22.11], [10.061, 0.677, 22.394], [6.559, 2.115, 23.924], [1.31, 8.512, 23.499], [6.559, 0.68, 22.396], [3.062, 7.363, 23.93], [10.059, 9.806, 23.869], [8.311, 1.796, 22.108], [8.091, 2.656, 18.839], [6.623, 0.533, 17.92], [1.312, 3.261, 23.5], [1.31, 4.517, 21.919], [8.682, 5.44, 15.591], [7.052, 9.177, 15.994], [1.348, 9.612, 19.043], [4.84, 7.101, 16.929], [1.321, 6.045, 15.119], [6.657, 8.369, 13.366], [1.19, 5.988, 18.201], [9.433, 1.516, 14.27], [3.473, 8.707, 14.918], [5.114, 2.588, 18.642], [9.0, 8.416, 11.766], [7.595, 2.307, 10.883]]}, "structure_after_r2SCAN": {"cell_angstrom": [10.5, 10.5, 29.0], "elements": "O O Si O O O O O O Si Si O Si Si Si O O O Si O O O Si O O O Si Si O O Si O O O Si O Si O O Si O O O O O Si O Si O Si Si O O Si Si Si O O O O O Si O O O O Si Si O O O O Hf Hf O Hf O O Hf O Hf O O Hf Hf O Hf O Hf O O O O O O Hf O O O O O Hf O Hf O O Hf Hf O O Hf O O O O O O O O O Hf O O O O Hf O O Hf Hf Hf O O Hf O Hf Hf O O O O O Hf O Rb Rb Rb O O O Rb Rb Rb O Rb Rb", "tags": "100001000111110101000100000111101001000111011101100111001001000100101010111212121111222121222211111122111121212122212122121122121111222222221122111111111111", "positions_angstrom": [[5.145, 4.023, 10.01], [2.27, 1.735, 8.26], [4.449, 5.534, 6.062], [8.019, 7.15, 5.07], [8.524, 3.012, 6.294], [1.221, 4.846, 10.185], [5.318, 6.712, 5.322], [0.569, 9.319, 8.51], [6.514, 10.289, 7.56], [2.991, 0.794, 9.395], [2.038, 8.013, 11.796], [5.29, 2.503, 12.183], [1.406, 2.99, 11.958], [2.153, 0.296, 12.226], [6.81, 8.898, 8.377], [8.751, 3.61, 12.837], [5.598, 1.404, 5.697], [8.314, 9.08, 9.037], [6.651, 0.181, 5.962], [6.735, 7.722, 7.268], [9.37, 0.597, 7.713], [3.615, 0.295, 12.821], [8.494, 4.187, 7.407], [1.124, 5.967, 8.185], [9.398, 8.479, 6.761], [2.342, 7.92, 7.039], [1.857, 1.486, 6.672], [10.287, 4.072, 9.909], [4.362, 1.456, 9.926], [2.087, 6.786, 12.82], [8.859, 5.053, 12.263], [7.057, 4.287, 8.107], [5.343, 6.654, 11.445], [2.818, 5.676, 5.968], [5.484, 4.293, 8.452], [1.31, 4.215, 12.96], [4.62, 2.615, 6.195], [8.17, 0.663, 5.525], [8.886, 5.684, 6.991], [4.546, 7.556, 10.411], [3.506, 8.489, 11.259], [5.665, 8.434, 9.488], [1.88, 10.378, 6.44], [3.428, 6.564, 9.619], [1.303, 1.573, 12.792], [1.824, 6.244, 9.646], [4.791, 5.529, 7.658], [1.036, 5.707, 13.582], [5.401, 5.837, 14.054], [1.972, 9.331, 7.674], [1.638, 6.504, 6.719], [9.132, 4.974, 10.594], [1.371, 9.349, 12.474], [6.155, 6.71, 12.914], [9.27, 1.555, 6.39], [6.573, 7.714, 5.648], [1.177, 7.486, 10.489], [0.367, 1.914, 6.113], [4.869, 4.063, 5.462], [2.864, 3.098, 11.23], [4.868, 2.918, 7.796], [9.285, 6.987, 6.108], [3.149, 9.836, 8.666], [7.555, 5.978, 12.43], [9.59, 3.572, 8.435], [6.321, 9.27, 5.175], [4.415, 2.805, 10.9], [9.541, 9.507, 8.017], [2.004, 0.494, 10.615], [3.066, 2.214, 5.875], [0.193, 2.778, 10.815], [0.346, 6.641, 5.717], [4.515, 3.867, 19.208], [8.338, -0.073, 18.911], [9.738, 5.437, 20.026], [2.992, 0.004, 22.025], [6.547, -0.005, 19.981], [8.242, 9.095, 21.546], [4.856, 0.168, 18.992], [6.491, 6.69, 23.56], [1.381, 1.88, 19.759], [8.969, 8.499, 18.646], [8.261, 5.51, 18.091], [6.741, 1.938, 16.775], [9.992, 5.251, 22.036], [2.988, 3.877, 23.51], [8.245, 2.586, 23.133], [2.874, 3.089, 19.777], [4.743, 7.838, 23.13], [10.043, 6.038, 12.903], [1.243, 6.367, 21.744], [4.741, 1.122, 21.739], [4.742, 6.369, 21.742], [2.99, 9.128, 23.493], [6.459, 7.431, 19.525], [8.329, 6.918, 19.512], [1.572, 1.36, 17.806], [3.773, 3.321, 14.706], [10.368, 3.099, 18.861], [6.14, 3.877, 16.463], [9.99, 6.689, 23.559], [2.992, 5.25, 22.036], [8.509, 2.613, 16.078], [10.034, 1.977, 17.172], [2.962, 0.394, 19.91], [10.068, 0.453, 19.871], [6.491, 5.254, 22.033], [2.602, 2.384, 16.356], [9.996, 1.437, 23.553], [3.519, 0.85, 15.535], [8.242, 7.841, 23.131], [9.326, 0.15, 17.111], [8.247, 3.846, 21.553], [1.246, 1.121, 21.734], [1.238, 9.093, 21.546], [6.307, 1.283, 14.871], [6.494, 9.133, 23.502], [4.082, 8.95, 18.272], [4.748, 9.094, 21.547], [9.997, 3.879, 23.51], [4.73, 7.171, 18.756], [2.992, 1.434, 23.56], [6.456, 4.558, 19.815], [3.469, 4.055, 17.232], [4.738, 3.843, 21.554], [4.742, 2.586, 23.134], [0.783, 2.642, 15.712], [6.493, 3.88, 23.504], [4.615, 1.648, 14.023], [4.711, 4.877, 15.752], [8.405, 3.928, 19.376], [3.601, 5.711, 19.51], [8.241, 6.37, 21.742], [9.994, 0.002, 22.026], [6.492, 1.44, 23.556], [1.242, 7.837, 23.131], [6.492, 0.004, 22.028], [2.995, 6.687, 23.562], [9.992, 9.131, 23.501], [8.244, 1.121, 21.74], [8.005, 2.088, 18.54], [6.502, 0.027, 17.52], [1.245, 2.586, 23.132], [1.242, 3.842, 21.551], [8.553, 5.129, 15.428], [7.374, 8.491, 16.031], [1.256, 9.033, 18.649], [4.894, 6.536, 16.91], [1.146, 5.905, 15.124], [6.502, 8.189, 13.361], [1.156, 5.478, 17.973], [9.178, 1.279, 13.957], [3.816, 8.577, 15.065], [5.023, 2.062, 18.247], [8.866, 8.422, 11.896], [7.642, 2.194, 10.785]]}, "run_times": ["melt and quench of 2 cells with the learned potential PET-MAD, 64 runs (156 atoms): 2,021 to 5,232 s each on 4 vCPUs (AMD EPYC, Intel Xeon).", "r²SCAN relaxation, 121 runs (156 atoms): 140 to 1,164 s each on 16 vCPUs (AMD EPYC, Intel Xeon).", "HSE06 single point, 4 runs (156 atoms): 389 to 1,005 s each on 16 vCPUs (AMD EPYC, Intel Xeon)."]}